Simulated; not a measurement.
{"formula": "LaAgZn", "space_group": "C2/m", "property": "orbital make-up of the electronic states", "method": {"name": "r²SCAN, with Löwdin's projections of the states", "program": "our DFT code", "known_error": "In our tests on 61 crystals, our DFT code and VASP agreed within 0.05 eV on a centre and 1 point on a share nine times in ten, but another choice of orbitals often changes a share by 10 to 60% of itself, and typically moves a centre by 0.1 eV, or by 0.3 for an early metal's d and 0.7 for a metal's p."}, "notes": ["Our DFT code projects the states on free atoms' orbitals, made orthogonal by Löwdin's method, and our own script averages over energy, so counts and shares are approximate.", "A shell's centre is the mean energy of the middle 80% of its filled states, over all its element's atoms, and its marks are the means around their 10% and 90% points. Its count includes its share of the bonds, so a formally empty shell has one too.", "In our tests against measurement (in arXiv:1505.05245 and arXiv:2007.11150), r²SCAN put the d states of Zn and Cd 1.6 to 3.2 eV too high.", "Energies are from the Fermi level, and states are counted down to −12 eV, or −17 for La 5d and Zn 3d. A shell may have gaps between its marks, so its centre is a mean and needn't be a level. Weight in a distant band can pull a mark far out, and the centre too.", "Densities of states are of both spins, and are converged to about 5%, except beside narrow peaks and in dips. Those at the Fermi level are averaged over about 0.1 eV, so beside a steep edge they take in its tail.", "The rest of the states lies in shells that aren't named, such as most elements' outer s, or in no orbital, as between the atoms. Most metals' empty p shells aren't projected on, so their neighbours' counts and shares take in part of that weight.", "The d shell of La is wide enough to take in part of the neighbours' states, so its weight in the filled states and at the Fermi level can be too high.", "The f shell of La is empty in the free atom, so its count is mixed in from other states, and its weight in the filled states and at the Fermi level depends much on the projection."], "caution": "The crystal's structure or ground state is in some doubt; see the notes after the results.", "values": {"filled_shells": {"La 5d": {"electrons_per_atom": 2.6, "centre_eV": -1.9, "lower_mark_eV": -5.5, "upper_mark_eV": -0.2}, "La 4f": {"electrons_per_atom": 0.2, "centre_eV": -1.39, "lower_mark_eV": -5.4, "upper_mark_eV": -0.1}, "Ag 4d": {"electrons_per_atom": 9.7, "centre_eV": -5.15, "lower_mark_eV": -5.8, "upper_mark_eV": -4.5}, "Zn 3d": {"electrons_per_atom": 9.9, "centre_eV": -7.33, "lower_mark_eV": -7.5, "upper_mark_eV": -7.1}}, "states_at_the_fermi_level_per_eV_per_atom": 0.69, "mean_states_per_eV_per_atom_in_ranges_from_the_fermi_level": {"−1.5 to 0 eV": 0.53, "−0.3 to 0 eV": 0.75, "0 to 0.3 eV": 0.79, "0 to 1.5 eV": 0.78}, "shares_at_the_fermi_level_percent": {"La 5d": 58, "La 4f": 7, "Ag 4d": 2, "the rest": 32}, "states_at_the_fermi_level_per_eV_per_atom_of_its_element": {"La 5d": 1.21, "La 4f": 0.14, "Ag 4d": 0.048, "Zn 3d": 0.008}}, "structure": {"cell": {"a": 10.741, "b": 4.741, "c": 7.376, "beta": 131.88}, "sites": [["La", "4i", 0.0326, 0, 0.2863], ["Ag", "4i", 0.3262, 0, 0.28], ["Zn", "4i", 0.3391, 0, 0.8849]], "relaxed_in": "r²SCAN", "starting_structure": "a calculated one from the Alexandria database"}, "ground_state": {"method": "r²SCAN", "program": "our DFT code", "energy_above_hull_meV_per_atom": 11, "magnetic_order": "none"}, "notes_on_the_results": {"notes": ["Within 1.5 eV of the Fermi level the density of states, per eV and atom and averaged over about 0.1 eV, is highest (1.04) at +0.35 eV. It stays above half of that from −0.88 to +1.23 eV. Within 1.5 eV of the Fermi level it is lowest (0.25) at −1.20 eV.", "The remaining notes are on the crystal's structure and ground state.", "The crystal lies 11 meV per atom above another structure of this formula, one built by analogy with a form of CeAgGa, in space group Imm2."]}, "run_times": {"this_property": ["Our DFT code, r²SCAN single point with density of states (6 atoms, 9×9×9 k-mesh, 16×16×16 k-mesh for the density of states): 73 s on 16 vCPUs (Intel Xeon)."]}}